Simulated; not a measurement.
{"formula": "RbAgTiF6", "space_group": "P312", "property": "relaxed structure and formation energy", "method": {"name": "r²SCAN", "program": "dft", "known_error": "On oxides and halides in our tests, it missed measured formation enthalpies by 0.07 eV per atom and volumes by 1% on average. Its competing phases and elements may have used any of our builds. Put on one zero, their energies agreed within 0.13 meV per atom in nine of ten, but about one magnetic run in fifty ended in another state."}, "notes": ["The hull is built from a list of measured and predicted phases of these elements, in the same method. Most of those were relaxed by a learned potential and then loosely by DFT, which in a few left the potential's cell as it was.", "In our tests the cohesive energies of 22 transition metals missed by 0.4 eV per atom on average, and a compound carries its elements' errors in proportion.", "The formation energy is relative to bcc Rb, fcc Ag, ω-Ti (lower in r²SCAN than its usual form) and F₂ molecules.", "r²SCAN puts Cu's and Ag's filled d levels too high, so such a compound's gap is typically 1 to 2 eV too narrow, and can close."], "values": {"formation_energy_eV_per_atom": -3.038, "energy_above_hull_meV_per_atom": 33, "cohesive_energy_eV_per_atom": 4.55, "band_gap_eV": 2.99, "gap_is_direct": true, "least_direct_gap_eV": 2.99, "density_g_per_cm3": 3.5, "volume_Å3_per_atom": 18.74, "magnetic_order": "none", "dimensions_of_bonding": 3, "is_polar": false, "nearest_neighbours_Å": {"Ti–F": 1.88, "Ag–F": 2.45, "Rb–F": 2.83}, "neighbours": {"Rb": "6 F at 2.83 Å [RbF₆ octahedron, angles 82 to 102°]", "Ag": "6 F at 2.45 Å", "Ti": "6 F at 1.88 Å [TiF₆ octahedron]", "F": "1 Ti at 1.88 Å, 1 Ag at 2.45 Å (Ti–F–Ag 105°) and 1 Rb at 2.83 Å"}, "shortest_distances_of_other_pairs_Å": {"Ag–Ti": 3.44}, "lowest_mixture_of_other_formulas": [{"formula": "Ag2TiF6", "space_group": "P-31m", "share_of_atoms": 0.5, "formation_energy_eV_per_atom": -2.602, "structure_is_by_analogy": true}, {"formula": "Rb2TiF6", "space_group": "P-3m1", "share_of_atoms": 0.5, "formation_energy_eV_per_atom": -3.539, "structure_is_by_analogy": true}], "energy_above_that_mixture_meV_per_atom": 33}, "structure": {"cell": {"a": 5.962, "c": 5.478}, "sites": [["Rb", "1a", 0, 0, 0], ["Ag", "1d", "1/3", "2/3", 0.5], ["Ti", "1f", "2/3", "1/3", 0.5], ["F", "6l", 0.4134, 0.0693, 0.6951]], "relaxed_in": "r²SCAN", "before_relaxation": {"source": "a calculated one from the Alexandria database", "space_group": "C2", "cell": {"a": 6.067, "b": 10.525, "c": 5.425, "beta": 90.6}, "sites": [["Rb", "2a", 0, 0, 0], ["Ag", "2b", 0, 0.3333, 0.5], ["Ti", "2b", 0, 0.6691, 0.5], ["F", "4c", 0.1272, 0.5392, 0.3072], ["F", "4c", 0.1444, 0.7966, 0.3093], ["F", "4c", 0.2496, 0.6762, 0.7121]]}}, "notes_on_the_results": {"notes": ["DFT reaches this structure both by itself and after a learned potential has taken the relaxation's first steps. No distortion of lower symmetry was looked for, except any that an order of spins or orbitals brings, so the crystal may be unstable against one.", "The crystal's relaxation began in space group C2 with 9 atoms in the primitive cell, and ended within 0.03 Å of the higher symmetry of space group P312.", "Through its 6 F, Ag shares edges with 3 Ti. Through its 6 F, Ti shares edges with 3 Ag. That count leaves out Rb.", "No other structure of this formula was found to lie lower.", "No moments survive from a start with parallel spins.", "The band gap is direct, at Γ. The valence bands are as high at A, to within 0.01 eV."]}, "run_times": {"relaxation_and_ground_state": ["The learned potential PET-MAD, first guess at the structure, which DFT may not use (9 atoms): 15 s on 4 vCPUs (Intel Xeon).", "r²SCAN single point, 2 runs (9 atoms, spin-polarised): 18 s (60 k-points) and 18 s (64 k-points) on 4 vCPUs (Intel Xeon).", "r²SCAN relaxation, 2 runs (9 atoms): 13 s (32 k-points, 4 steps) and 38 s (60 k-points, 9 steps) on 4 vCPUs (Intel Xeon).", "r²SCAN relaxation (9 atoms, 240 k-points, 2 steps): 14 s on 16 vCPUs (Intel Xeon).", "r²SCAN single point with band energies, 2 runs (9 atoms, 64 k-points): 11 s (bands at 15 k-points) and 21 s (bands at 110 k-points) on 4 vCPUs (Intel Xeon).", "Together these used 13 vCPU-minutes."]}}